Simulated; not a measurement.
{"formula": "SrV2O6", "space_group": "C222", "property": "refractive index and optical absorption", "method": {"name": "r²SCAN by independent particles, moved to HSE06's gap, without excitons, local fields, phonons or spin–orbit coupling", "program": "dft", "known_error": "In our tests on 54 crystals with direct gaps over 1.2 eV, it missed the refractive index measured below the gap by 3% on average, while Abbe numbers were about a quarter too high, and absorption near the edge was often only half the measured."}, "notes": ["The onsets share the error of HSE06's gap. In our tests on 35 oxides of early transition metals to which it gave over 4 eV, HSE06's gap was always wider than the measured one, mostly an edge of absorption, by 1.0 eV on average.", "Coordinates of k are in the reciprocal axes of the conventional cell.", "The remaining notes are on the crystal's structure and ground state.", "In our tests on thirteen oxides of pentavalent V, the gap in r²SCAN was from 13% narrower than the measured one to 30% wider, and more often wider."], "values": {"refractive_index_at_long_wavelengths": 2.0, "electronic_permittivity": 3.99, "refractive_index_at_589_nm": 2.06, "refractive_index_at_589_nm_by_polarisation": {"along a": 2.12, "along b": 2.01, "along c": 2.04}, "birefringence_at_long_wavelengths": 0.098, "birefringence_at_589_nm": 0.105, "abbe_number": 23, "onset_of_direct_absorption_at_1_per_μm_eV": 4.48, "onset_above_band_gap_eV": 0.11, "onset_of_direct_absorption_at_10_per_μm_eV": 4.7, "direct_absorption_at_589_nm_per_μm": 0, "efficiency_of_an_ideal_solar_cell_0.5_μm_thick_by_direct_absorption_percent": 0.0}, "structure": {"cell": {"a": 8.253, "b": 12.369, "c": 7.64}, "sites": [["Sr", "2a", 0, 0, 0], ["Sr", "4h", 0, 0.1708, 0.5], ["V", "4k", 0.25, 0.25, 0.9222], ["V", "8l", 0.184, 0.4298, 0.2598], ["O", "4j", 0, 0.5, 0.239], ["O", "8l", 0.0865, 0.2373, 0.8015], ["O", "8l", 0.1604, 0.0105, 0.7002], ["O", "8l", 0.1786, 0.3425, 0.4202], ["O", "8l", 0.2435, 0.3702, 0.0547]], "relaxed_in": "r²SCAN", "starting_structure": "a guess, made by putting other elements into another crystal's structure, and relaxing or resizing it with learned potentials"}, "ground_state": {"method": "r²SCAN", "program": "dft", "energy_above_hull_meV_per_atom": 0, "magnetic_order": "none"}, "notes_on_the_results": {"notes": ["Every transition is moved up by 1.17 eV, which makes the least direct gap 4.45 eV, as in HSE06. The band gap in HSE06 is 4.37 eV, and without phonons nothing is absorbed between the two.", "The transition across r²SCAN's least direct gap, at the zone-boundary point k = (0, 1, 0.5), is weak: its Kane energy 2|p|²/m is 0.07 eV, as a mean over polarisations (0.00 along a, 0.00 along b and 0.20 along c). The first transition at that point whose mean Kane energy is 1 eV or more lies 1.01 eV higher.", "Some polarisation reaches 1 per μm at 4.45 eV, and at 4.53 eV all of them do, a spread of 0.08 eV. By axis, it is first reached at 4.53 eV along a, 4.52 eV along b and 4.45 eV along c.", "Up to 11 eV, the mean ε₂, smoothed, has peaks of 6.3 at 5.6 eV, 6.3 at 6.1 eV, 4.9 at 6.7 eV and 4.8 at 8.7 eV."]}, "run_times": {"this_property": ["HSE06 single point with band energies (27 atoms, 3×3×3 k-mesh, bands at 5 k-points): 52 s on 16 vCPUs (AMD EPYC).", "r²SCAN single point with independent-particle optics, 2 runs (27 atoms, 48 k-points): 65 s (1 k-point for the optics, 88 empty bands) and 12 min (128 empty bands) on 4 vCPUs (AMD EPYC).", "Together these used 65 vCPU-minutes."]}}